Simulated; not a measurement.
{"material": "TiAl on BAs(001)", "family": "semiconductors under one contact", "design": {"semiconductor": "BAs", "face": "(001)", "contact": "TiAl"}, "name": "TiAl on BAs(001)", "semiconductor": "BAs", "semiconductor_face": "(001)", "contact": "TiAl", "contact_structure": "L1₀", "contact_space_group": "P4/mmm", "spin": "none, so any magnetic order is left out", "terminating_element": null, "segregated_element": null, "method": "Periodic cells of alternating semiconductor and contact, each with two interfaces and its own orientation of the contact, which takes the strain. The learned potential PET-MAD chose each cell's endings and arrangement. Our DFT code then relaxed all but the semiconductor's middle in r²SCAN (PAW, 480 eV). A barrier joins r²SCAN's Fermi level to the bulk's HSE06 band edges through the electrostatic potential in that middle, with spin–orbit coupling in the valence edge. It and the interface energy are means of the cell's two interfaces. The interface energy is against the bulk semiconductor and the strained contact, whose strain energy is the learned potential's, at the chemical potentials given, which are in the middle of any range that is left free, and against the pure element for any added atoms. That with no reservoir has each cell at the potentials that favour it least, of those that the two crystals allow. A relaxation has settled once its forces are under 0.12 eV/Å and the next step promises under 0.03 eV, or once they are under 0.35 eV/Å and two steps have gained under 0.03 eV.", "check_against_measurements": {"summary": "The calculated electron barriers were compared with 84 published values, for cleanly laid metals and a few silicides on 16 semiconductors, and their difference between two semiconductors under one contact was 0.42 eV off (root mean square), or 0.38 eV without two partly finished cases. Diamond, SiC, GaN and ZnO were then set aside, as their barriers had been 0.6 to 1.2 eV off in separate checks of changing the contact, and on the other eleven it was 0.30 eV off, against 0.58 eV for predicting none, with barriers that were 0.16 eV too low on average, and nearly 0.4 eV on ZnS, ZnTe and CdTe. The difference between two contacts on one III–V crystal was worse than predicting none, and so was that between two nitrides or other such compounds on Si or Ge. On Ge, counting a later comparison, six of the seven contacts that were calculated under 0.35 eV measure 0.49 to 0.60. The ordered alloys, InAs, GaSb, AlSb, AlP, BP, BAs, BeTe, CdSe, the polar faces of CdS, compound contacts on any of these but Si and Ge, hole barriers, interface energies and the effect of changing the face are unchecked.", "properties": {"electron barrier": {"bar": "missed, with an error in a change of 0.42 eV, against a bar of 0.40 and 1.50 for predicting no change, once two partly finished cases are counted", "least_change_taken_as_resolved": "0.45 eV"}}, "failed": {"a barrier's change between two contacts on one III–V crystal": "an error in a change of 0.22 eV, against a bar of 0.40 and 0.17 for predicting no change", "a barrier's change between two nitrides or other such compounds on Si or Ge": "an error in a change of 0.36 eV, against a bar of 0.40 and 0.26 for predicting no change"}}, "notes": ["arsenic's chemical potential is against its layers as r²SCAN relaxed them, which lie much further apart than in grey arsenic", "every interface is clean and at 0 K; the search lets the outer 3 to 4 Å of each crystal mix, which for a reactive metal can take up most or all of the contact, as that may be only 11 Å thick", "the search is short and can miss the lowest arrangement, and the barriers have no image lowering or band bending", "the k-mesh is shifted to leave out the zone's centre, so states at a band's very edge aren't sampled; a negative barrier means that the Fermi level lies in the band, and its size is rough", "VASP supplied the band edges' small steps from the k-mesh to the true extrema, and the spin–orbit shift"], "caution": "Some of these results are doubtful; see the notes after them.", "electron_barrier_eV": 1.12, "hole_barrier_eV": 0.64, "hse06_band_gap_eV": 1.76, "interface_energy_J_per_m2": 0.94, "interface_energy_with_no_reservoir_J_per_m2": 1.21, "values_are": "means over the cells", "cells_without_a_result": 0, "barrier_standard_error_eV": 0.1, "barrier_standard_error_is": "from the difference between a cell's two interfaces", "chemical_potentials_against_the_elements_eV": {"B": -0.1, "As": -0.1, "Ti": -0.45, "Al": -0.45}, "cells": [{"contact_face": "(111)", "contact_strains_percent": [1.2, -2.2], "area_angstrom2": 68.7, "formula": "Al30As55B48Ti30", "electron_barrier_eV": 1.11, "hole_barrier_eV": 0.65, "interface_energy_J_per_m2": 0.96, "rough_electron_barriers_at_the_semiconductors_upper_and_lower_faces_from_the_field_in_its_middle_eV": [1.0, 1.22], "k_mesh": [4, 4, 1], "largest_force_eV_per_angstrom": 0.041, "relaxation_settled": true, "thickest_mixed_layer_angstrom": 2.0, "contact_atoms": 60, "contact_atoms_over_3.6_angstrom_from_the_semiconductors": 37, "structure_from_the_learned_potential": {"lattice_angstrom": [[3.384, 6.769, 0.0], [-6.769, 6.769, 0.0], [2.497, 0.378, 35.208]], "species": ["Al", "Al", "Ti", "Ti", "Al", "Al", "Al", "Ti", "Ti", "Ti", "Al", "Al", "Ti", "Al", "Al", "Ti", "Ti", "Al", "Ti", "Ti", "As", "As", "As", "As", "As", "As", "B", "B", "B", "B", "B", "B", "As", "As", "As", "As", "As", "As", "B", "B", "B", "B", "B", "B", "As", "As", "As", "As", "As", "As", "B", "B", "B", "B", "B", "B", "As", "As", "As", "As", "As", "As", "B", "B", "B", "B", "B", "B", "As", "As", "As", "As", "As", "As", "B", "B", "B", "B", "B", "B", "As", "As", "As", "As", "As", "As", "B", "B", "B", "B", "B", "B", "As", "As", "As", "As", "As", "As", "B", "B", "B", "B", "B", "B", "As", "As", "As", "As", "As", "As", "B", "B", "B", "B", "B", "B", "As", "As", "As", "As", "As", "As", "Ti", "Ti", "Al", "Ti", "Ti", "Al", "Ti", "Al", "Al", "Al", "As", "Ti", "Ti", "Ti", "Al", "Ti", "Ti", "Al", "Al", "Al", "Al", "Ti", "Al", "Ti", "Al", "Ti", "Al", "Ti", "Al", "Ti", "Al", "Ti", "Al", "Ti", "Al", "Ti", "Al", "Ti", "Al", "Ti", "Al"], "cartesian_positions_angstrom": [[-2.88, 8.296, -13.459], [-2.196, 5.575, -13.44], [-4.885, 6.262, -13.461], [-0.839, 10.315, -13.481], [-3.559, 11.004, -13.41], [-1.52, 2.86, -13.387], [2.546, 6.921, -13.357], [-0.136, 7.611, -13.408], [0.507, 4.896, -13.39], [-5.585, 8.964, -13.36], [-1.998, 11.472, -11.267], [-1.368, 8.748, -11.254], [-3.378, 6.785, -11.146], [-6.061, 7.332, -11.132], [-0.736, 6.099, -11.172], [-2.763, 4.008, -11.114], [-3.975, 9.502, -11.078], [-0.031, 3.365, -11.039], [1.98, 5.35, -10.998], [1.423, 8.098, -10.989], [-0.005, 8.84, -9.001], [-0.006, 1.768, -8.995], [-3.385, 11.49, -8.994], [0.023, 5.021, -8.991], [-3.39, 5.263, -8.946], [-3.384, 8.259, -8.926], [-1.705, 1.733, -7.796], [-1.679, 8.494, -7.779], [-1.707, 11.814, -7.78], [1.697, 5.042, -7.776], [-1.673, 5.113, -7.77], [-5.095, 8.423, -7.757], [1.695, 6.775, -6.622], [-1.637, 6.798, -6.582], [-1.682, 3.414, -6.57], [-5.13, 6.739, -6.577], [-5.082, 10.126, -6.564], [-1.693, 10.155, -6.552], [-6.792, 6.769, -5.379], [-0.001, 3.386, -5.37], [0.022, 6.772, -5.38], [-3.38, 3.388, -5.379], [-3.383, 6.769, -5.416], [-3.387, 10.153, -5.374], [-0.006, 1.691, -4.185], [0.007, 5.082, -4.185], [0.01, 8.464, -4.186], [-3.38, 5.083, -4.194], [-3.387, 8.456, -4.194], [-3.394, 11.846, -4.184], [-5.077, 5.077, -2.992], [-5.077, 8.461, -2.992], [1.692, 5.077, -2.992], [-1.692, 1.692, -2.992], [-1.692, 5.077, -2.992], [-1.692, 8.461, -2.992], [-5.077, 6.769, -1.795], [-5.077, 10.154, -1.795], [1.692, 6.769, -1.795], [-1.692, 3.384, -1.795], [-1.692, 6.769, -1.795], [-1.692, 10.154, -1.795], [-3.384, 3.384, -0.598], [-3.384, 6.769, -0.598], [-3.384, 10.154, -0.598], [-6.769, 6.769, -0.598], [0.0, 3.384, -0.598], [0.0, 6.769, -0.598], [-3.384, 5.077, 0.598], [-3.384, 8.461, 0.598], [-3.384, 11.846, 0.598], [0.0, 1.692, 0.598], [0.0, 5.077, 0.598], [0.0, 8.461, 0.598], [-1.692, 1.692, 1.795], [-1.692, 5.077, 1.795], [-1.692, 8.461, 1.795], [-5.077, 5.077, 1.795], [-5.077, 8.461, 1.795], [1.692, 5.077, 1.795], [-1.692, 3.384, 2.992], [-1.692, 6.769, 2.992], [-1.692, 10.154, 2.992], [-5.077, 6.769, 2.992], [-5.077, 10.154, 2.992], [1.692, 6.769, 2.992], [-6.774, 6.769, 4.188], [0.001, 3.388, 4.184], [0.002, 6.767, 4.191], [-3.383, 3.381, 4.185], [-3.384, 6.765, 4.187], [-3.387, 10.151, 4.186], [-0.006, 1.702, 5.375], [0.008, 5.072, 5.39], [0.003, 8.462, 5.385], [-3.386, 5.069, 5.378], [-3.389, 8.46, 5.384], [-3.387, 11.841, 5.386], [-5.098, 8.454, 6.564], [-5.076, 5.074, 6.57], [-1.688, 8.452, 6.572], [-1.693, 5.075, 6.576], [-1.686, 1.688, 6.59], [1.697, 5.086, 6.597], [-1.685, 6.748, 7.744], [-1.71, 10.152, 7.755], [-5.094, 6.772, 7.757], [-5.077, 10.137, 7.776], [-1.701, 3.383, 7.793], [1.724, 6.792, 7.8], [-3.379, 6.795, 8.892], [0.005, 6.776, 8.924], [-3.377, 10.132, 8.964], [0.041, 3.364, 9.027], [-3.358, 13.494, 9.042], [-0.08, 10.175, 9.041], [-3.59, 5.197, 10.114], [-3.417, 8.434, 10.138], [0.244, 5.163, 10.184], [-0.171, 8.377, 10.188], [-3.534, 11.757, 10.229], [0.232, 1.62, 10.348], [-1.692, 3.5, 10.6], [1.71, 4.811, 12.36], [-1.765, 8.091, 12.419], [-4.4, 8.667, 12.424], [1.066, 7.768, 12.434], [-0.92, 5.55, 12.524], [-3.632, 5.825, 12.537], [-2.442, 10.779, 12.594], [-6.373, 6.715, 12.628], [-0.176, 2.692, 12.696], [-3.2, 3.367, 12.716], [-1.599, 3.87, 14.736], [-2.197, 6.598, 14.819], [-3.538, 11.93, 14.851], [0.529, 5.892, 14.773], [-0.827, 1.125, 14.845], [-2.93, 9.224, 14.863], [-4.914, 7.224, 14.843], [1.191, 3.194, 14.838], [-0.18, 8.551, 14.874], [-4.279, 4.551, 14.944], [-5.45, 5.685, 17.211], [-4.082, 10.408, 17.173], [0.664, 1.616, 17.179], [2.009, 6.351, 17.148], [-0.027, 4.322, 17.125], [-2.043, 2.304, 17.125], [-0.689, 7.019, 17.154], [-2.724, 5.007, 17.138], [-1.371, 9.736, 17.131], [-3.404, 7.697, 17.169], [-3.92, 6.154, 19.489], [-2.572, 10.88, 19.494], [-4.598, 8.849, 19.512], [-6.63, 6.826, 19.501], [1.495, 4.795, 19.469], [-0.53, 2.77, 19.462], [0.828, 7.517, 19.456], [-1.206, 5.482, 19.445], [-3.241, 3.455, 19.435], [-1.889, 8.197, 19.467]]}, "structure_relaxed_in_r2scan": {"lattice_angstrom": [[3.384, 6.769, 0.0], [-6.769, 6.769, 0.0], [2.501, 0.377, 35.221]], "species": ["Al", "Al", "Ti", "Ti", "Al", "Al", "Al", "Ti", "Ti", "Ti", "Al", "Al", "Ti", "Al", "Al", "Ti", "Ti", "Al", "Ti", "Ti", "As", "As", "As", "As", "As", "As", "B", "B", "B", "B", "B", "B", "As", "As", "As", "As", "As", "As", "B", "B", "B", "B", "B", "B", "As", "As", "As", "As", "As", "As", "B", "B", "B", "B", "B", "B", "As", "As", "As", "As", "As", "As", "B", "B", "B", "B", "B", "B", "As", "As", "As", "As", "As", "As", "B", "B", "B", "B", "B", "B", "As", "As", "As", "As", "As", "As", "B", "B", "B", "B", "B", "B", "As", "As", "As", "As", "As", "As", "B", "B", "B", "B", "B", "B", "As", "As", "As", "As", "As", "As", "B", "B", "B", "B", "B", "B", "As", "As", "As", "As", "As", "As", "Ti", "Ti", "Al", "Ti", "Ti", "Al", "Ti", "Al", "Al", "Al", "As", "Ti", "Ti", "Ti", "Al", "Ti", "Ti", "Al", "Al", "Al", "Al", "Ti", "Al", "Ti", "Al", "Ti", "Al", "Ti", "Al", "Ti", "Al", "Ti", "Al", "Ti", "Al", "Ti", "Al", "Ti", "Al", "Ti", "Al"], "cartesian_positions_angstrom": [[-2.866, 8.284, -13.464], [-2.182, 5.564, -13.454], [-4.885, 6.238, -13.488], [-0.826, 10.3, -13.502], [-3.544, 10.993, -13.425], [-1.496, 2.857, -13.399], [2.56, 6.922, -13.375], [-0.132, 7.606, -13.438], [0.529, 4.902, -13.413], [-5.576, 8.96, -13.374], [-2.011, 11.458, -11.291], [-1.375, 8.719, -11.264], [-3.381, 6.767, -11.17], [-6.05, 7.346, -11.16], [-0.739, 6.073, -11.194], [-2.768, 3.989, -11.123], [-3.986, 9.486, -11.086], [-0.015, 3.36, -11.056], [2.013, 5.353, -11.061], [1.392, 8.08, -11.053], [0.009, 8.814, -8.992], [-0.035, 1.714, -9.005], [-3.399, 11.516, -9.0], [0.047, 5.087, -8.993], [-3.362, 5.262, -8.941], [-3.395, 8.254, -8.929], [-1.705, 1.726, -7.788], [-1.679, 8.486, -7.791], [-1.703, 11.818, -7.804], [1.71, 5.052, -7.774], [-1.658, 5.114, -7.766], [-5.1, 8.426, -7.766], [1.693, 6.773, -6.604], [-1.64, 6.797, -6.574], [-1.68, 3.414, -6.571], [-5.13, 6.74, -6.58], [-5.088, 10.127, -6.569], [-1.694, 10.155, -6.57], [-6.787, 6.769, -5.372], [0.001, 3.385, -5.367], [0.02, 6.771, -5.372], [-3.381, 3.388, -5.382], [-3.386, 6.771, -5.412], [-3.389, 10.153, -5.38], [-0.004, 1.691, -4.181], [0.005, 5.079, -4.181], [0.009, 8.465, -4.184], [-3.383, 5.083, -4.194], [-3.388, 8.457, -4.193], [-3.395, 11.844, -4.184], [-5.077, 5.077, -2.992], [-5.077, 8.461, -2.992], [1.692, 5.077, -2.992], [-1.692, 1.692, -2.992], [-1.692, 5.077, -2.992], [-1.692, 8.461, -2.992], [-5.077, 6.769, -1.795], [-5.077, 10.154, -1.795], [1.692, 6.769, -1.795], [-1.692, 3.384, -1.795], [-1.692, 6.769, -1.795], [-1.692, 10.154, -1.795], [-3.384, 3.384, -0.598], [-3.384, 6.769, -0.598], [-3.384, 10.154, -0.598], [-6.769, 6.769, -0.598], [0.0, 3.384, -0.598], [0.0, 6.769, -0.598], [-3.384, 5.077, 0.598], [-3.384, 8.461, 0.598], [-3.384, 11.846, 0.598], [0.0, 1.692, 0.598], [0.0, 5.077, 0.598], [0.0, 8.461, 0.598], [-1.692, 1.692, 1.795], [-1.692, 5.077, 1.795], [-1.692, 8.461, 1.795], [-5.077, 5.077, 1.795], [-5.077, 8.461, 1.795], [1.692, 5.077, 1.795], [-1.692, 3.384, 2.992], [-1.692, 6.769, 2.992], [-1.692, 10.154, 2.992], [-5.077, 6.769, 2.992], [-5.077, 10.154, 2.992], [1.692, 6.769, 2.992], [-6.775, 6.77, 4.191], [-0.0, 3.389, 4.184], [0.002, 6.766, 4.191], [-3.384, 3.38, 4.184], [-3.383, 6.766, 4.185], [-3.386, 10.153, 4.184], [-0.01, 1.705, 5.378], [0.005, 5.071, 5.393], [0.003, 8.46, 5.383], [-3.385, 5.069, 5.377], [-3.39, 8.461, 5.377], [-3.389, 11.841, 5.385], [-5.095, 8.469, 6.56], [-5.074, 5.08, 6.567], [-1.69, 8.452, 6.564], [-1.697, 5.066, 6.58], [-1.693, 1.69, 6.597], [1.695, 5.078, 6.602], [-1.693, 6.749, 7.744], [-1.708, 10.149, 7.748], [-5.096, 6.789, 7.745], [-5.072, 10.137, 7.789], [-1.696, 3.381, 7.814], [1.713, 6.784, 7.799], [-3.393, 6.807, 8.898], [-0.007, 6.759, 8.931], [-3.362, 10.142, 8.962], [0.034, 3.349, 9.038], [-3.358, 13.52, 9.025], [-0.088, 10.172, 9.031], [-3.646, 5.203, 10.12], [-3.371, 8.453, 10.137], [0.222, 5.142, 10.187], [-0.181, 8.364, 10.196], [-3.416, 11.789, 10.199], [0.169, 1.628, 10.341], [-1.739, 3.534, 10.71], [1.699, 4.835, 12.344], [-1.792, 8.113, 12.432], [-4.425, 8.646, 12.418], [1.059, 7.779, 12.455], [-0.922, 5.591, 12.5], [-3.641, 5.812, 12.579], [-2.52, 10.767, 12.632], [-6.393, 6.717, 12.616], [-0.175, 2.7, 12.697], [-3.325, 3.33, 12.74], [-1.605, 3.89, 14.664], [-2.141, 6.632, 14.805], [-3.516, 11.958, 14.852], [0.552, 5.904, 14.756], [-0.776, 1.163, 14.85], [-2.921, 9.235, 14.916], [-4.894, 7.223, 14.849], [1.209, 3.213, 14.829], [-0.17, 8.552, 14.905], [-4.291, 4.552, 14.96], [-5.436, 5.68, 17.224], [-4.06, 10.418, 17.181], [0.721, 1.629, 17.163], [2.034, 6.36, 17.146], [-0.016, 4.323, 17.101], [-2.013, 2.308, 17.126], [-0.662, 7.015, 17.157], [-2.702, 5.009, 17.12], [-1.335, 9.736, 17.136], [-3.373, 7.698, 17.175], [-3.894, 6.153, 19.49], [-2.549, 10.873, 19.495], [-4.578, 8.846, 19.531], [-6.612, 6.83, 19.49], [1.52, 4.792, 19.464], [-0.504, 2.767, 19.45], [0.84, 7.511, 19.458], [-1.184, 5.468, 19.441], [-3.212, 3.449, 19.435], [-1.866, 8.193, 19.468]]}}, {"contact_face": "(110)", "contact_strains_percent": [2.9, -2.6], "area_angstrom2": 68.7, "formula": "Al24As57B48Ti30", "electron_barrier_eV": 1.08, "hole_barrier_eV": 0.68, "interface_energy_J_per_m2": 0.9, "rough_electron_barriers_at_the_semiconductors_upper_and_lower_faces_from_the_field_in_its_middle_eV": [1.33, 0.82], "k_mesh": [4, 4, 1], "largest_force_eV_per_angstrom": 0.109, "relaxation_settled": true, "thickest_mixed_layer_angstrom": 2.5, "contact_atoms": 54, "contact_atoms_over_3.6_angstrom_from_the_semiconductors": 29, "structure_from_the_learned_potential": {"lattice_angstrom": [[6.769, 0.0, 0.0], [0.0, 10.154, 0.0], [-1.273, 1.903, 34.743]], "species": ["Ti", "Ti", "Ti", "Ti", "Ti", "Ti", "Al", "Al", "Al", "Al", "Al", "Al", "As", "Ti", "Ti", "Ti", "Ti", "Ti", "As", "As", "Ti", "Ti", "As", "As", "As", "As", "B", "B", "B", "B", "B", "B", "As", "As", "As", "As", "As", "As", "B", "B", "B", "B", "B", "B", "As", "As", "As", "As", "As", "As", "B", "B", "B", "B", "B", "B", "As", "As", "As", "As", "As", "As", "B", "B", "B", "B", "B", "B", "As", "As", "As", "As", "As", "As", "B", "B", "B", "B", "B", "B", "As", "As", "As", "As", "As", "As", "B", "B", "B", "B", "B", "B", "As", "As", "As", "As", "As", "As", "B", "B", "B", "B", "B", "B", "As", "As", "As", "As", "As", "As", "B", "B", "B", "B", "B", "B", "As", "As", "As", "As", "As", "As", "Ti", "As", "Ti", "Ti", "Ti", "Ti", "As", "Al", "Al", "Al", "Al", "Al", "Al", "Ti", "Ti", "Ti", "Ti", "Ti", "Ti", "Al", "Al", "Al", "Al", "Al", "Al", "Ti", "Ti", "Ti", "Ti", "Ti", "Ti", "Al", "Al", "Al", "Al", "Al", "Al"], "cartesian_positions_angstrom": [[6.158, 0.718, -13.955], [3.935, 7.438, -13.943], [6.312, 5.847, -13.906], [1.777, 4.149, -13.861], [1.676, 9.153, -13.844], [3.958, 2.351, -13.806], [4.086, 5.148, -12.556], [6.195, 8.347, -12.563], [3.867, 9.947, -12.527], [1.554, 1.339, -12.485], [6.295, 3.262, -12.452], [1.72, 6.72, -12.325], [2.876, 3.226, -11.675], [6.08, 0.605, -11.193], [6.204, 5.846, -11.106], [3.941, 7.646, -11.082], [1.835, 9.721, -10.252], [5.014, 3.213, -10.049], [6.297, 8.324, -9.768], [3.801, 5.378, -9.512], [1.762, 3.496, -9.459], [1.637, 6.786, -9.311], [3.391, 1.472, -9.053], [0.026, 1.533, -8.976], [6.637, 5.022, -8.818], [3.456, 8.528, -8.817], [5.205, 8.464, -7.837], [1.726, 1.696, -7.771], [1.778, 8.47, -7.771], [5.071, 1.658, -7.774], [1.612, 5.066, -7.749], [4.966, 5.097, -7.725], [5.087, 6.802, -6.599], [5.15, 10.123, -6.589], [4.998, 3.374, -6.588], [1.682, 6.773, -6.562], [1.699, 10.138, -6.572], [1.695, 3.395, -6.55], [3.421, -0.018, -5.403], [3.372, 3.373, -5.354], [3.406, 6.787, -5.389], [0.024, 0.009, -5.369], [-0.051, 3.39, -5.4], [-0.02, 6.772, -5.378], [3.386, 1.674, -4.187], [3.388, 5.084, -4.188], [3.385, 8.466, -4.187], [-0.0, 1.699, -4.188], [-0.004, 5.078, -4.191], [0.004, 8.467, -4.182], [5.077, 8.461, -2.992], [5.077, 1.692, -2.992], [5.077, 5.077, -2.992], [1.692, 8.461, -2.992], [1.692, 1.692, -2.992], [1.692, 5.077, -2.992], [5.077, 0.0, -1.795], [5.077, 3.384, -1.795], [5.077, 6.769, -1.795], [1.692, 0.0, -1.795], [1.692, 3.384, -1.795], [1.692, 6.769, -1.795], [0.0, 6.769, -0.598], [0.0, 0.0, -0.598], [0.0, 3.384, -0.598], [3.384, 6.769, -0.598], [3.384, 0.0, -0.598], [3.384, 3.384, -0.598], [0.0, 8.461, 0.598], [0.0, 1.692, 0.598], [0.0, 5.077, 0.598], [3.384, 8.461, 0.598], [3.384, 1.692, 0.598], [3.384, 5.077, 0.598], [1.692, 5.077, 1.795], [1.692, 8.461, 1.795], [1.692, 1.692, 1.795], [5.077, 5.077, 1.795], [5.077, 8.461, 1.795], [5.077, 1.692, 1.795], [1.692, 6.769, 2.992], [1.692, 0.0, 2.992], [1.692, 3.384, 2.992], [5.077, 6.769, 2.992], [5.077, 0.0, 2.992], [5.077, 3.384, 2.992], [3.386, 3.381, 4.192], [3.383, 6.778, 4.19], [3.387, -0.006, 4.183], [-0.001, 3.379, 4.188], [-0.001, 6.774, 4.189], [-0.004, -0.008, 4.181], [3.388, 5.087, 5.379], [3.389, 8.473, 5.397], [3.384, 1.673, 5.381], [-0.004, 5.077, 5.374], [-0.002, 8.472, 5.394], [-0.004, 1.673, 5.377], [1.687, 5.085, 6.562], [1.687, 1.651, 6.568], [5.076, 1.661, 6.576], [1.691, 8.501, 6.586], [5.08, 5.085, 6.579], [5.081, 8.46, 6.609], [1.678, 3.354, 7.704], [5.05, 3.366, 7.716], [1.693, 6.805, 7.737], [5.106, 6.768, 7.809], [5.084, 10.145, 7.821], [1.691, 0.012, 7.852], [6.745, 3.371, 8.877], [3.353, 3.341, 8.91], [3.358, 6.788, 8.933], [0.072, 6.828, 9.01], [3.402, 10.146, 9.048], [6.757, 10.148, 9.067], [3.184, 5.06, 10.026], [0.172, 5.039, 10.039], [6.619, 1.78, 10.187], [3.467, 8.396, 10.205], [3.493, 1.723, 10.26], [0.022, 8.489, 10.371], [1.713, 3.369, 11.333], [5.039, 5.074, 11.462], [5.091, 7.779, 12.286], [4.923, 2.486, 12.3], [2.721, 9.423, 12.339], [0.39, 0.85, 12.437], [1.366, 5.278, 12.977], [2.661, 1.759, 13.784], [2.856, 7.02, 13.775], [4.938, 0.062, 13.783], [0.331, 3.243, 13.842], [0.463, 8.562, 13.876], [4.978, 5.141, 13.964], [2.679, 4.279, 15.156], [0.468, 6.017, 15.204], [2.685, 9.381, 15.188], [4.912, 2.603, 15.212], [4.998, 7.687, 15.205], [0.424, 0.905, 15.265], [0.432, 3.471, 16.617], [0.441, 8.543, 16.636], [4.949, 5.153, 16.661], [2.68, 1.764, 16.621], [4.938, 0.069, 16.614], [2.714, 6.834, 16.592], [0.448, 6.012, 18.053], [0.428, 0.927, 18.044], [4.958, 7.693, 18.031], [2.693, 4.292, 18.048], [4.942, 2.612, 18.024], [2.687, 9.372, 18.001], [0.433, 3.461, 19.473], [0.448, 8.555, 19.43], [4.957, 5.167, 19.484], [2.652, 1.745, 19.44], [4.932, 0.084, 19.415], [2.73, 6.826, 19.446]]}, "structure_relaxed_in_r2scan": {"lattice_angstrom": [[6.769, 0.0, 0.0], [0.0, 10.154, 0.0], [-0.993, 1.841, 34.817]], "species": ["Ti", "Ti", "Ti", "Ti", "Ti", "Ti", "Al", "Al", "Al", "Al", "Al", "Al", "As", "Ti", "Ti", "Ti", "Ti", "Ti", "As", "As", "Ti", "Ti", "As", "As", "As", "As", "B", "B", "B", "B", "B", "B", "As", "As", "As", "As", "As", "As", "B", "B", "B", "B", "B", "B", "As", "As", "As", "As", "As", "As", "B", "B", "B", "B", "B", "B", "As", "As", "As", "As", "As", "As", "B", "B", "B", "B", "B", "B", "As", "As", "As", "As", "As", "As", "B", "B", "B", "B", "B", "B", "As", "As", "As", "As", "As", "As", "B", "B", "B", "B", "B", "B", "As", "As", "As", "As", "As", "As", "B", "B", "B", "B", "B", "B", "As", "As", "As", "As", "As", "As", "B", "B", "B", "B", "B", "B", "As", "As", "As", "As", "As", "As", "Ti", "As", "Ti", "Ti", "Ti", "Ti", "As", "Al", "Al", "Al", "Al", "Al", "Al", "Ti", "Ti", "Ti", "Ti", "Ti", "Ti", "Al", "Al", "Al", "Al", "Al", "Al", "Ti", "Ti", "Ti", "Ti", "Ti", "Ti", "Al", "Al", "Al", "Al", "Al", "Al"], "cartesian_positions_angstrom": [[5.87, 0.768, -13.929], [3.614, 7.427, -13.969], [6.002, 5.871, -13.907], [1.423, 4.171, -13.919], [1.395, 9.157, -13.875], [3.577, 2.348, -13.785], [3.8, 5.089, -12.564], [5.917, 8.331, -12.621], [3.603, 9.939, -12.528], [1.286, 1.264, -12.434], [5.957, 3.209, -12.449], [1.473, 6.762, -12.332], [2.241, 3.377, -11.689], [5.817, 0.493, -11.138], [6.064, 5.711, -11.129], [3.772, 7.591, -11.128], [1.717, 9.607, -10.188], [5.081, 3.208, -9.827], [6.207, 8.254, -9.82], [3.788, 5.366, -9.605], [1.944, 3.534, -9.218], [1.579, 6.778, -9.354], [3.439, 1.411, -9.156], [0.075, 1.517, -9.054], [6.678, 4.983, -8.819], [3.438, 8.521, -8.83], [5.194, 8.448, -7.879], [1.74, 1.7, -7.798], [1.724, 8.508, -7.802], [5.085, 1.646, -7.801], [1.644, 5.086, -7.677], [4.981, 5.063, -7.762], [5.078, 6.776, -6.632], [5.161, 10.12, -6.623], [4.99, 3.354, -6.583], [1.671, 6.815, -6.575], [1.711, 10.165, -6.585], [1.681, 3.407, -6.504], [3.428, -0.016, -5.414], [3.367, 3.368, -5.336], [3.396, 6.787, -5.409], [0.031, 0.013, -5.381], [-0.057, 3.384, -5.384], [-0.026, 6.771, -5.392], [3.389, 1.67, -4.183], [3.388, 5.088, -4.19], [3.389, 8.463, -4.197], [-0.006, 1.693, -4.185], [-0.012, 5.082, -4.192], [-0.001, 8.466, -4.192], [5.077, 8.461, -2.992], [5.077, 1.692, -2.992], [5.077, 5.077, -2.992], [1.692, 8.461, -2.992], [1.692, 1.692, -2.992], [1.692, 5.077, -2.992], [5.077, 0.0, -1.795], [5.077, 3.384, -1.795], [5.077, 6.769, -1.795], [1.692, 0.0, -1.795], [1.692, 3.384, -1.795], [1.692, 6.769, -1.795], [0.0, 6.769, -0.598], [0.0, 0.0, -0.598], [0.0, 3.384, -0.598], [3.384, 6.769, -0.598], [3.384, 0.0, -0.598], [3.384, 3.384, -0.598], [0.0, 8.461, 0.598], [0.0, 1.692, 0.598], [0.0, 5.077, 0.598], [3.384, 8.461, 0.598], [3.384, 1.692, 0.598], [3.384, 5.077, 0.598], [1.692, 5.077, 1.795], [1.692, 8.461, 1.795], [1.692, 1.692, 1.795], [5.077, 5.077, 1.795], [5.077, 8.461, 1.795], [5.077, 1.692, 1.795], [1.692, 6.769, 2.992], [1.692, 0.0, 2.992], [1.692, 3.384, 2.992], [5.077, 6.769, 2.992], [5.077, 0.0, 2.992], [5.077, 3.384, 2.992], [3.386, 3.382, 4.198], [3.384, 6.776, 4.192], [3.388, -0.01, 4.185], [0.0, 3.38, 4.19], [0.0, 6.781, 4.188], [-0.003, -0.003, 4.18], [3.389, 5.09, 5.386], [3.391, 8.467, 5.406], [3.384, 1.667, 5.381], [0.0, 5.09, 5.368], [-0.007, 8.475, 5.398], [-0.003, 1.671, 5.375], [1.683, 5.086, 6.561], [1.685, 1.66, 6.57], [5.08, 1.666, 6.569], [1.688, 8.494, 6.593], [5.093, 5.094, 6.578], [5.081, 8.462, 6.627], [1.68, 3.36, 7.709], [5.068, 3.374, 7.704], [1.695, 6.798, 7.75], [5.1, 6.765, 7.839], [5.077, 10.156, 7.829], [1.681, 0.009, 7.851], [6.737, 3.365, 8.89], [3.387, 3.374, 8.867], [3.35, 6.782, 8.977], [0.083, 6.802, 9.031], [3.395, 10.17, 9.054], [6.751, 10.14, 9.084], [3.157, 5.025, 10.068], [0.204, 5.004, 10.08], [6.626, 1.746, 10.224], [3.386, 8.439, 10.211], [3.406, 1.785, 10.215], [-0.001, 8.46, 10.37], [1.708, 3.217, 11.467], [5.044, 5.081, 11.48], [5.035, 7.756, 12.346], [4.906, 2.439, 12.325], [2.664, 9.334, 12.424], [0.345, 0.798, 12.517], [1.378, 5.201, 13.053], [2.634, 1.674, 13.832], [2.818, 6.969, 13.848], [4.89, 0.016, 13.859], [0.303, 3.173, 13.905], [0.413, 8.518, 13.966], [4.954, 5.078, 13.983], [2.643, 4.217, 15.204], [0.443, 5.954, 15.271], [2.636, 9.313, 15.286], [4.879, 2.565, 15.266], [4.961, 7.622, 15.294], [0.415, 0.853, 15.362], [0.4, 3.399, 16.7], [0.402, 8.475, 16.706], [4.916, 5.088, 16.704], [2.657, 1.716, 16.685], [4.909, 0.011, 16.68], [2.687, 6.773, 16.674], [0.407, 5.949, 18.101], [0.412, 0.872, 18.107], [4.92, 7.617, 18.114], [2.658, 4.232, 18.128], [4.914, 2.555, 18.093], [2.652, 9.314, 18.061], [0.387, 3.402, 19.53], [0.414, 8.494, 19.493], [4.897, 5.102, 19.572], [2.643, 1.701, 19.517], [4.912, 0.028, 19.476], [2.688, 6.766, 19.511]]}}, {"contact_face": "(001)", "contact_strains_percent": [-4.8, -4.8], "area_angstrom2": 57.3, "formula": "Al24As50B43Ti27", "electron_barrier_eV": 1.17, "hole_barrier_eV": 0.59, "interface_energy_J_per_m2": 0.96, "rough_electron_barriers_at_the_semiconductors_upper_and_lower_faces_from_the_field_in_its_middle_eV": [1.03, 1.31], "k_mesh": [4, 4, 1], "largest_force_eV_per_angstrom": 0.062, "relaxation_settled": true, "thickest_mixed_layer_angstrom": 0.1, "contact_atoms": 51, "contact_atoms_over_3.6_angstrom_from_the_semiconductors": 32, "structure_from_the_learned_potential": {"lattice_angstrom": [[3.384, 6.769, 0.0], [-6.769, 3.384, 0.0], [-2.169, -1.473, 36.758]], "species": ["Al", "Al", "Al", "Al", "Al", "Al", "Al", "Al", "As", "Ti", "Ti", "As", "Ti", "Ti", "As", "As", "As", "B", "B", "B", "As", "As", "As", "As", "As", "B", "B", "B", "B", "B", "As", "As", "As", "As", "As", "B", "B", "B", "B", "B", "As", "As", "As", "As", "As", "B", "B", "B", "B", "B", "As", "As", "As", "As", "As", "B", "B", "B", "B", "B", "As", "As", "As", "As", "As", "B", "B", "B", "B", "B", "As", "As", "As", "As", "As", "B", "B", "B", "B", "B", "As", "As", "As", "As", "As", "B", "B", "B", "B", "B", "As", "As", "As", "As", "As", "B", "B", "B", "B", "B", "As", "As", "As", "As", "As", "Ti", "Ti", "Ti", "Ti", "Ti", "Ti", "Ti", "Al", "Al", "Al", "Al", "Al", "Al", "Al", "Al", "Ti", "Ti", "Ti", "Ti", "Ti", "Ti", "Ti", "Ti", "Al", "Al", "Al", "Al", "Al", "Al", "Al", "Al", "Ti", "Ti", "Ti", "Ti", "Ti", "Ti", "Ti", "Ti"], "cartesian_positions_angstrom": [[-2.835, 9.08, -14.155], [0.455, 7.332, -14.141], [-4.611, 5.622, -14.114], [1.435, 4.828, -14.086], [-0.402, 1.389, -14.083], [-3.687, 3.13, -14.061], [-1.15, 4.016, -14.025], [-2.081, 6.562, -13.917], [1.955, 7.023, -11.781], [-3.33, 5.042, -11.734], [0.042, 5.233, -11.699], [1.513, 3.225, -11.632], [-0.09, 8.448, -11.613], [-3.459, 8.364, -11.559], [-1.638, 3.261, -11.29], [-5.122, 3.477, -11.2], [-1.729, 6.752, -11.179], [0.021, 3.322, -10.114], [-0.029, 0.058, -10.072], [-3.39, 3.378, -9.974], [0.047, 5.09, -9.033], [-3.386, 5.137, -8.99], [-3.42, 8.452, -8.972], [0.012, 8.388, -8.959], [-0.009, 1.694, -8.922], [-1.668, 5.086, -7.828], [-1.701, 8.46, -7.794], [1.686, 5.076, -7.776], [-5.069, 5.08, -7.763], [-1.701, 1.695, -7.747], [-1.689, 6.766, -6.595], [-1.692, 3.405, -6.588], [-5.073, 3.379, -6.582], [1.691, 3.389, -6.573], [1.689, 6.763, -6.568], [-0.004, 6.773, -5.381], [-3.382, 3.391, -5.387], [-3.382, 6.766, -5.386], [-6.763, 3.382, -5.382], [-0.007, 3.391, -5.383], [-3.383, 1.697, -4.189], [-3.385, 5.078, -4.188], [-3.38, 8.46, -4.189], [-0.0, 1.695, -4.19], [-0.002, 5.081, -4.187], [1.692, 5.077, -2.992], [-1.692, 1.692, -2.992], [-1.692, 5.077, -2.992], [-1.692, 8.461, -2.992], [-5.077, 5.077, -2.992], [1.692, 6.769, -1.795], [-1.692, 3.384, -1.795], [-1.692, 6.769, -1.795], [-5.077, 3.384, -1.795], [1.692, 3.384, -1.795], [-3.384, 6.769, -0.598], [-6.769, 3.384, -0.598], [0.0, 3.384, -0.598], [0.0, 6.769, -0.598], [-3.384, 3.384, -0.598], [-3.384, 8.461, 0.598], [0.0, 1.692, 0.598], [0.0, 5.077, 0.598], [-3.384, 1.692, 0.598], [-3.384, 5.077, 0.598], [-1.692, 5.077, 1.795], [-1.692, 8.461, 1.795], [-5.077, 5.077, 1.795], [1.692, 5.077, 1.795], [-1.692, 1.692, 1.795], [-1.692, 6.769, 2.992], [-5.077, 3.384, 2.992], [-5.077, 6.769, 2.992], [1.692, 6.769, 2.992], [-1.692, 3.384, 2.992], [-0.007, 3.381, 4.183], [0.005, 6.768, 4.182], [-3.385, 3.384, 4.193], [-3.385, 6.768, 4.183], [-3.386, 10.151, 4.194], [-0.001, 5.076, 5.366], [-3.381, 1.683, 5.389], [-3.378, 5.086, 5.386], [-3.391, 8.45, 5.387], [-0.006, 1.698, 5.391], [1.67, 5.062, 6.569], [-5.078, 5.096, 6.574], [-1.673, 5.09, 6.57], [-1.691, 8.434, 6.576], [-1.696, 1.69, 6.611], [-5.078, 3.381, 7.696], [-1.679, 3.427, 7.771], [1.672, 6.724, 7.775], [1.675, 3.405, 7.8], [-1.675, 6.744, 7.809], [-3.356, 10.095, 8.883], [-3.419, 3.44, 8.889], [-3.386, 6.77, 8.977], [0.0, 3.379, 9.016], [-0.003, 6.764, 9.035], [-0.188, 1.56, 10.082], [-3.186, 1.827, 10.098], [-3.191, 8.48, 10.171], [-3.606, 5.06, 10.178], [0.006, 5.056, 10.372], [-5.051, 3.334, 11.848], [-0.77, 7.263, 11.966], [0.844, 2.793, 11.986], [-1.94, 4.404, 12.011], [1.952, 5.684, 12.021], [-3.35, 6.75, 12.083], [-1.668, 1.662, 12.159], [0.051, 0.789, 14.065], [-4.197, 5.027, 14.071], [-2.509, 8.445, 14.074], [-3.376, 2.529, 14.07], [-0.786, 3.344, 14.218], [0.84, 6.75, 14.228], [-1.669, 5.915, 14.234], [1.73, 4.17, 14.24], [-2.518, 4.192, 16.286], [-1.662, 1.658, 16.269], [0.882, 2.489, 16.297], [-5.046, 3.348, 16.235], [-0.82, 7.595, 16.299], [0.028, 5.042, 16.341], [2.578, 5.893, 16.286], [-3.353, 6.735, 16.312], [-1.667, 5.893, 18.439], [-0.822, 3.336, 18.438], [1.728, 4.196, 18.438], [-4.207, 5.029, 18.437], [-3.353, 2.508, 18.438], [0.884, 6.749, 18.44], [0.032, 0.806, 18.44], [-2.5, 8.44, 18.441], [-2.516, 4.196, 20.601], [-1.655, 1.653, 20.64], [0.868, 2.488, 20.593], [-5.027, 3.348, 20.619], [-0.799, 7.605, 20.615], [0.017, 5.049, 20.546], [2.567, 5.875, 20.618], [-3.361, 6.724, 20.563]]}, "structure_relaxed_in_r2scan": {"lattice_angstrom": [[3.384, 6.769, 0.0], [-6.769, 3.384, 0.0], [-2.329, -1.436, 36.654]], "species": ["Al", "Al", "Al", "Al", "Al", "Al", "Al", "Al", "As", "Ti", "Ti", "As", "Ti", "Ti", "As", "As", "As", "B", "B", "B", "As", "As", "As", "As", "As", "B", "B", "B", "B", "B", "As", "As", "As", "As", "As", "B", "B", "B", "B", "B", "As", "As", "As", "As", "As", "B", "B", "B", "B", "B", "As", "As", "As", "As", "As", "B", "B", "B", "B", "B", "As", "As", "As", "As", "As", "B", "B", "B", "B", "B", "As", "As", "As", "As", "As", "B", "B", "B", "B", "B", "As", "As", "As", "As", "As", "B", "B", "B", "B", "B", "As", "As", "As", "As", "As", "B", "B", "B", "B", "B", "As", "As", "As", "As", "As", "Ti", "Ti", "Ti", "Ti", "Ti", "Ti", "Ti", "Al", "Al", "Al", "Al", "Al", "Al", "Al", "Al", "Ti", "Ti", "Ti", "Ti", "Ti", "Ti", "Ti", "Ti", "Al", "Al", "Al", "Al", "Al", "Al", "Al", "Al", "Ti", "Ti", "Ti", "Ti", "Ti", "Ti", "Ti", "Ti"], "cartesian_positions_angstrom": [[-2.697, 9.063, -14.111], [0.615, 7.348, -14.058], [-4.523, 5.617, -14.017], [1.583, 4.836, -14.029], [-0.257, 1.337, -14.051], [-3.543, 3.136, -14.008], [-0.945, 3.914, -13.998], [-1.94, 6.522, -13.834], [1.897, 7.028, -11.626], [-3.31, 5.014, -11.606], [0.094, 5.264, -11.705], [1.642, 3.265, -11.407], [-0.073, 8.495, -11.562], [-3.456, 8.41, -11.58], [-1.506, 3.272, -11.538], [-5.175, 3.506, -11.292], [-1.713, 6.77, -11.217], [0.024, 3.317, -10.132], [-0.033, 0.047, -10.035], [-3.451, 3.376, -9.995], [0.033, 5.077, -9.017], [-3.379, 5.118, -8.968], [-3.408, 8.452, -8.953], [0.014, 8.404, -8.959], [-0.015, 1.702, -8.912], [-1.666, 5.067, -7.806], [-1.694, 8.466, -7.782], [1.684, 5.067, -7.774], [-5.067, 5.079, -7.76], [-1.706, 1.699, -7.743], [-1.687, 6.763, -6.591], [-1.691, 3.395, -6.573], [-5.077, 3.38, -6.576], [1.693, 3.386, -6.566], [1.687, 6.76, -6.57], [-0.003, 6.772, -5.38], [-3.384, 3.389, -5.38], [-3.377, 6.762, -5.383], [-6.769, 3.381, -5.38], [-0.0, 3.385, -5.376], [-3.387, 1.694, -4.187], [-3.384, 5.075, -4.184], [-3.383, 8.458, -4.187], [-0.002, 1.691, -4.186], [-0.001, 5.078, -4.185], [1.692, 5.077, -2.992], [-1.692, 1.692, -2.992], [-1.692, 5.077, -2.992], [-1.692, 8.461, -2.992], [-5.077, 5.077, -2.992], [1.692, 6.769, -1.795], [-1.692, 3.384, -1.795], [-1.692, 6.769, -1.795], [-5.077, 3.384, -1.795], [1.692, 3.384, -1.795], [-3.384, 6.769, -0.598], [-6.769, 3.384, -0.598], [0.0, 3.384, -0.598], [0.0, 6.769, -0.598], [-3.384, 3.384, -0.598], [-3.384, 8.461, 0.598], [0.0, 1.692, 0.598], [0.0, 5.077, 0.598], [-3.384, 1.692, 0.598], [-3.384, 5.077, 0.598], [-1.692, 5.077, 1.795], [-1.692, 8.461, 1.795], [-5.077, 5.077, 1.795], [1.692, 5.077, 1.795], [-1.692, 1.692, 1.795], [-1.692, 6.769, 2.992], [-5.077, 3.384, 2.992], [-5.077, 6.769, 2.992], [1.692, 6.769, 2.992], [-1.692, 3.384, 2.992], [-0.004, 3.382, 4.184], [0.005, 6.771, 4.184], [-3.385, 3.384, 4.193], [-3.384, 6.769, 4.182], [-3.383, 10.154, 4.193], [0.001, 5.076, 5.366], [-3.378, 1.686, 5.394], [-3.383, 5.084, 5.382], [-3.384, 8.453, 5.383], [-0.004, 1.697, 5.395], [1.681, 5.067, 6.562], [-5.075, 5.096, 6.578], [-1.679, 5.086, 6.562], [-1.69, 8.441, 6.579], [-1.692, 1.692, 6.618], [-5.076, 3.383, 7.723], [-1.682, 3.433, 7.784], [1.682, 6.72, 7.784], [1.681, 3.412, 7.796], [-1.676, 6.739, 7.799], [-3.361, 10.109, 8.92], [-3.407, 3.429, 8.925], [-3.382, 6.77, 8.975], [0.003, 3.41, 9.022], [0.002, 6.742, 9.03], [-0.176, 1.615, 10.096], [-3.206, 1.771, 10.106], [-3.179, 8.458, 10.188], [-3.593, 5.082, 10.19], [0.007, 5.07, 10.404], [-5.062, 3.349, 11.936], [-0.82, 7.291, 12.022], [0.862, 2.817, 12.022], [-2.001, 4.406, 12.078], [2.022, 5.71, 12.088], [-3.367, 6.752, 12.19], [-1.675, 1.671, 12.199], [0.023, 0.79, 14.106], [-4.218, 5.046, 14.13], [-2.513, 8.444, 14.135], [-3.372, 2.547, 14.107], [-0.795, 3.349, 14.242], [0.83, 6.762, 14.252], [-1.676, 5.913, 14.273], [1.712, 4.195, 14.277], [-2.518, 4.205, 16.302], [-1.673, 1.673, 16.298], [0.862, 2.502, 16.314], [-5.056, 3.361, 16.248], [-0.83, 7.608, 16.321], [0.015, 5.055, 16.379], [2.559, 5.9, 16.304], [-3.367, 6.741, 16.358], [-1.684, 5.901, 18.444], [-0.834, 3.345, 18.44], [1.714, 4.202, 18.439], [-4.217, 5.033, 18.437], [-3.366, 2.521, 18.442], [0.874, 6.761, 18.439], [0.024, 0.817, 18.433], [-2.512, 8.456, 18.439], [-2.53, 4.206, 20.625], [-1.651, 1.653, 20.588], [0.864, 2.497, 20.592], [-5.039, 3.369, 20.63], [-0.816, 7.627, 20.576], [-0.004, 5.062, 20.498], [2.558, 5.882, 20.579], [-3.376, 6.73, 20.545]]}}], "notes_on_the_results": {"notes": ["in cells 1, 2 and 3 the two interfaces together are rich in the semiconductor's anions, as the search could choose among a face's endings and add atoms; a real contact with fewer to draw on could have another barrier", "in 2 of its 3 cells the two crystals have mixed, so the interface isn't abrupt: the barrier there is that of the mixed layer found, and not of the contact's own crystal and face, and the interface energy includes the heat of that reaction, as far as this thin cell and short search let it go", "the search could add or remove atoms at the chemical potentials given, as if from a reservoir, and the interface energy includes what that gained; had the two crystals been their only source, with pure elements left over, the same cells would give 1.21 J/m², or less if those elements reacted in turn"]}, "run_times": ["structure search with the learned potential PET-MAD, 4 runs (144 to 163 atoms): 539 to 1,041 s each on 16 vCPUs (AMD EPYC, Intel Xeon).", "r²SCAN relaxation in our DFT code, 3 runs (144 to 163 atoms): 210 to 1,093 s each on 16 vCPUs (AMD EPYC, Intel Xeon).", "r²SCAN single point in our DFT code (163 atoms): 1,316 s on 16 vCPUs (AMD EPYC).", "r²SCAN single point in our DFT code, 2 runs (144 to 159 atoms): 188 to 220 s each on 16 vCPUs (Intel Xeon)."]}